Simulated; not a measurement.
{"formula": "ZnIn2TeSe3", "space_group": "P1", "property": "doping limits", "method": {"name": "r²SCAN+rVV10 supercells of the charged native defects, at one k-point, corrected for their size, and set against HSE06's band edges", "program": "VASP 6.6.1, with our DFT code for the band edges and the permittivity, and pydefect 0.10.1 for the correction", "known_error": "Where two crystals' limits differed by 0.75 eV or more, the one with the lower value had reached the higher measured carrier density in 26 of 26 p-type pairs, mostly against three oxides, and 36 of 47 n-type ones, and in wide gaps the limits can be too hopeful by 0.7 eV or more."}, "notes": ["The limits are from vacancies of Zn, In, Te and Se; interstitial Zn, In, Te and Se; the antisites Se on Zn, Se on In, Te on Zn, Te on In, Zn on Se, Zn on Te, In on Se, In on Te, In on Zn and Zn on In. Net charges are in brackets, with any spin. With its electrons paired, each is taken at its usual charges, or, if it has none, at growing charges of both signs, up to one that is too great for it, and beyond 4 only as far as its ions' full charges lead. Unpaired electrons are tried where one of those states has a level for them. A listed state needn't be the defect's stable one anywhere in the gap, and at a high charge may include carriers that the host traps beside it. The supercell has 49 atoms, and its images lie 11.0 Å apart. There, at one mean-value k-point, away from Γ, VASP relaxed 147 defect structures with PBEsol, and then, with r²SCAN+rVV10, each defect's best at each charge that it held. A relaxation stops, often at its first step in the second functional, once it is predicted to gain under 4 meV more in the first or 8 meV in the second, and that gain is counted. One that runs out of steps may have up to 50 meV left. The size correction (after Kumagai and Oba) uses a static permittivity of 10.3 to 11.1 by axis.", "A limit is the Fermi level at which the first of these native defects costs nothing, and says nothing of whether a dopant dissolves or is shallow.", "The remaining notes are on the crystal's structure and ground state.", "The gap in r²SCAN+rVV10 is typically 20 to 30% too narrow, by our tests."], "caution": "Some of these results are doubtful; see the notes after them.", "structure": {"cell": {"a": 5.817, "b": 5.836, "c": 7.105, "alpha": 113.3, "beta": 113.18, "gamma": 90.82}, "sites": [["Zn", "1a", 0, 0, 0], ["In", "1a", 0.2588, 0.7745, 0.5139], ["In", "1a", 0.4881, 0.5154, 0.0026], ["Te", "1a", 0.8619, 0.3536, 0.2822], ["Se", "1a", 0.0892, 0.1414, 0.7466], ["Se", "1a", 0.385, 0.9214, 0.26], ["Se", "1a", 0.6464, 0.6243, 0.7455]], "relaxed_in": "r²SCAN+rVV10", "starting_structure": "a calculated one from the Open Quantum Materials Database"}, "values": {"host_band_gap_eV": 1.66, "p_type_limit_above_valence_band_eV": 0.7, "n_type_limit_below_conduction_band_eV": 0.14, "growth_for_these_limits": "the best for each doping"}, "ground_state": {"method": "r²SCAN+rVV10", "program": "our DFT code", "energy_above_hull_meV_per_atom": 9, "magnetic_order": "none"}, "notes_on_the_results": {"notes": ["Aligned by the mean electrostatic potential, HSE06's valence-band top lies 0.23 eV below r²SCAN+rVV10's, and its conduction-band bottom 0.20 eV above r²SCAN+rVV10's, whose gap is 1.23 eV with the supercell's settings. These values leave out spin–orbit coupling, which narrows the ground state's gap by 0.10 eV. The chemical potentials are bounded by the crystal's competing phases, calculated in our DFT code with r²SCAN+rVV10 at 0 K. Any lower form of its own formula is ignored. These energies put the crystal 9 meV per atom above its competing phases of other formulas, which is within the functional's error, so it is taken as level with them, which narrows the chemical potentials' range or fixes them.", "p-type limit: 0.70 eV, counted from the valence-band top into the gap. With the Fermi level there, In on Zn (+) costs nothing. This is with chemical potentials, counted from the elements at 0 K, of −1.19 eV for Zn, −1.05 eV for In, −0.01 eV for Te and −0.47 eV for Se, in equilibrium with solid ZnIn₂Se₄ from the Materials Project, solid ZnIn₂Te₄ from the Materials Project, solid In₂Te₅ from the Materials Project and solid ZnSe from the Materials Project.", "In that growth, with the Fermi level at the valence-band top, the formation energies, in the order in which the donors would pin it, are −0.70 eV for In on Zn (+), −0.66 eV for interstitial Zn (2+), −0.27 eV for interstitial In (3+), 0.67 eV for interstitial In (2+, spin 1/2), 1.95 eV for Te on Zn (4+), 1.46 eV for In on Se (3+), 1.55 eV for Te on In (3+), 1.57 eV for In on Te (3+), 1.05 eV for Te on Zn (2+), 2.36 eV for Zn on Se (4+), 2.37 eV for Zn on Te (4+), 2.68 eV for In on Se (4+, spin 1/2), 1.35 eV for the Se vacancy (2+), 2.77 eV for Se on Zn (4+), 3.54 eV for In on Se (5+), 1.46 eV for the Te vacancy (2+), 2.40 eV for Zn on Te (3+, spin 1/2), 2.44 eV for Zn on Se (3+, spin 1/2), 2.45 eV for Se on In (3+), 1.67 eV for Te on In (2+, spin 1/2), 1.68 eV for Zn on Se (2+), 1.70 eV for In on Se (2+, spin 1/2), 1.76 eV for Zn on Te (2+), 1.80 eV for In on Te (2+, spin 1/2), 1.82 eV for Se on Zn (2+), 2.29 eV for Se on In (2+, spin 1/2), 1.21 eV for Te on In (+), 1.26 eV for Te on Zn (+, spin 1/2), 1.29 eV for interstitial In (+), 1.30 eV for interstitial Zn (+, spin 1/2), 1.83 eV for Se on Zn (+, spin 1/2), 1.94 eV for the Se vacancy (+, spin 1/2), 2.04 eV for Se on In (+), 2.04 eV for In on Se (+), 2.11 eV for In on Te (+), 2.60 eV for the Te vacancy (+, spin 1/2), 2.90 eV for Zn on Te (+, spin 1/2) and 2.95 eV for Zn on Se (+, spin 1/2). Where a defect costs more at a greater charge, by these energies it never takes that charge with the Fermi level in the gap. In on Zn (+) has 3 Se at 2.61 Å and 1 Te at 2.77 Å, where Zn had 3 Se at 2.47 Å and 1 Te at 2.64 Å.", "n-type limit: 0.14 eV, counted from the conduction-band bottom into the gap. With the Fermi level there, Zn on In (−) costs nothing. By HSE06's edges that is too near the edge to tell whether n-type doping is hindered. This is with chemical potentials, counted from the elements at 0 K, of −0.84 eV for Zn, −0.52 eV for In, −0.36 eV for Te and −0.82 eV for Se, in equilibrium with solid ZnIn₂Se₄ from the Materials Project, solid ZnIn₂Te₄ from the Materials Project, solid InTe (structure by analogy) and solid In₇Te₁₀ from the Materials Project. The limit depends on how stable solid InTe really is, for which only a predicted structure was used.", "In that growth, with the Fermi level at the conduction-band bottom, the formation energies, in the order in which the acceptors would pin it, are −0.14 eV for Zn on In (−), 0.15 eV for the Zn vacancy (2−), 1.36 eV for the In vacancy (3−), 1.28 eV for the Se vacancy (2−), 1.54 eV for the In vacancy (2−, spin 1/2), 1.63 eV for the Te vacancy (2−), 2.51 eV for the Te vacancy (3−, spin 1/2), 0.96 eV for the Zn vacancy (−, spin 1/2), 3.96 eV for Zn on Se (4−), 4.11 eV for Zn on Te (4−), 3.50 eV for Zn on Te (3−, spin 1/2), 3.65 eV for In on Se (3−), 1.33 eV for In on Zn (−), 2.76 eV for Zn on Se (2−), 2.79 eV for Zn on Te (2−), 1.42 eV for the Se vacancy (−, spin 1/2), 2.91 eV for interstitial Se (2−), 3.27 eV for interstitial Te (2−), 1.67 eV for the Te vacancy (−, spin 1/2), 1.77 eV for In on Se (−), 1.80 eV for In on Te (−), 2.71 eV for Zn on Te (−, spin 1/2), 2.73 eV for interstitial Se (−, spin 1/2), 2.78 eV for Zn on Se (−, spin 1/2) and 3.04 eV for interstitial Te (−, spin 1/2). Where a defect costs more at a greater charge, by these energies it never takes that charge with the Fermi level in the gap. Zn on In (−) has 3 Se at 2.46 Å and 1 Te at 2.63 Å, where In had 3 Se at 2.61 Å and 1 Te at 2.78 Å.", "Se on Zn (3+), Te on Zn (5+), Te on Zn (3+), In on Te (5+) and In on Te (4+) are left out, since each doesn't hold that charge here, and takes electrons from the valence band or from distant atoms. Zn on Se (3−), In on Se (2−), In on Te (3−) and In on Te (2−) are left out, since each doesn't hold that charge here, and gives electrons to the conduction band or to distant atoms. Whether a defect holds a charge was tested only in PBEsol or r²SCAN, so a state that is left out might be held with the Fermi level between r²SCAN's band edge and HSE06's. The n-type limit lies beyond r²SCAN's own band edge, so such a state could pin the Fermi level sooner. A hole or an electron in a wide orbital that is made of a band's own states is taken to move with that band's edge from r²SCAN to HSE06. The formation energies above include that change, which is 0.20 eV for interstitial Zn (+, spin 1/2), 0.23 eV for Te on In (2+, spin 1/2) and 0.39 eV for In on Se (3−)."]}, "run_times": {"this_property": ["Our DFT code, r²SCAN single point (7 atoms, 4×4×4 k-mesh): 17 s on 4 vCPUs (AMD EPYC).", "Our DFT code, r²SCAN single point (7 atoms, 240 k-points): 18 s on 16 vCPUs (AMD EPYC).", "Our DFT code, r²SCAN single point with band energies (7 atoms, 4×4×4 k-mesh, bands at 196 k-points): 18 s on 16 vCPUs (AMD EPYC).", "Our DFT code, r²SCAN single point with band energies (7 atoms, 4×4×4 k-mesh, bands at 7 k-points): 17 s on 4 vCPUs (AMD EPYC).", "Our DFT code, HSE06 single point with band energies (7 atoms, 100 k-points, bands at 2 k-points): 4.0 min on 16 vCPUs (AMD EPYC).", "Our DFT code, r²SCAN single point with band energies (7 atoms, 100 k-points, bands at 4 k-points): 18 s on 4 vCPUs (AMD EPYC).", "Our DFT code, r²SCAN DFPT Γ-point phonons, permittivity and Born charges with their ground state (7 atoms, 150 k-points, 648-point k-mesh for the density and further k-points of its own for the field's response): 4.7 min on 16 vCPUs (AMD EPYC).", "pydefect, finite-size charge corrections, 210 runs: 1 to 4 s each on 4 vCPUs, summing to 7.6 min.", "Its runs, timed or not, include those on the perfect crystal, and any on an element, but not those behind its hull of competing phases."]}}